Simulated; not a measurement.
{"formula": "PuP", "space_group": "Fm-3m", "property": "magnetic ground state among collinear orders", "method": {"name": "r²SCAN", "program": "dft", "known_error": "On compounds of Ce, Yb and the actinides in our tests, it told rightly whether a magnet has a net moment or is an antiferromagnet in 29 of 41, and gave moments to 30 of 43 that have no magnetic order."}, "notes": ["The moments are spins alone, and a site's is that within a sphere whose radius is about 0.4 of its atom's shortest bond.", "The values with spin–orbit coupling rest on a further run, with no atom moved and the spins started along c. All the others leave it out.", "The polarisation is averaged over about 0.1 eV.", "A partly filled 5f shell has several states in r²SCAN, and a calculation can end in one that is up to 0.1 eV per atom above the lowest, with another gap and another ranking of the magnetic orders. In our tests, r²SCAN's volumes for metals with moments on plutonium ran from 6% too small to 10% too large.", "The moments on plutonium are the spins alone, without the orbital moment, which opposes the spin and is usually as large or larger. The real moments on plutonium, and their order, may be quite different, and in many such metals they vanish. With five 5f electrons plutonium's real moment is about 1 μB at most, and with six it is zero, so a larger spin here doesn't mean a larger real moment.", "r²SCAN can give a metal moments that are too large, or that the real one lacks, and can choose the wrong order."], "caution": "Some of these results are doubtful; see the notes after them.", "structure": {"cell": {"a": 5.725}, "sites": [["Pu", "4a", 0, 0, 0], ["P", "4b", 0.5, 0.5, 0.5]], "relaxed_in": "r²SCAN", "starting_structure": "a measured one from the Crystallography Open Database"}, "values": {"magnetic_order": "ferromagnetic", "kind_of_order_is_decided_in_this_method": false, "net_moment_μB_per_formula_unit": 5.0, "magnetisation_T": 1.24, "site_moments_μB": {"Pu": 4.69, "P": -0.19}, "with_spin_orbit": {"sizes_of_spin_moments_μB": {"Pu": 4.46, "P": 0.16}, "net_spin_moment_μB_per_formula_unit": 4.79}, "without_it_on_the_same_k_points": {"sizes_of_spin_moments_μB": {"Pu": 4.69, "P": 0.19}, "net_spin_moment_μB_per_formula_unit": 5.0}, "list_of_orders": [{"order": "parallel spins", "energy_meV_per_magnetic_atom": 0}, {"order": "spins opposed in half of the Pu–Pu pairs at 4.05 Å and all at 5.72 Å", "energy_meV_per_magnetic_atom": 3.7}, {"order": "spins opposed in 2/3 of the Pu–Pu pairs at 4.05 Å and 1/3 at 5.72 Å", "energy_meV_per_magnetic_atom": 22}, {"order": "spins opposed in 2/3 of the Pu–Pu pairs at 4.05 Å and none at 5.72 Å", "energy_meV_per_magnetic_atom": 35}]}, "measured": ["The measured magnetic order is ferromagnetic, by magnetisation measurements, at low temperature (Lam et al., Physical Review, 1969).", "A real order can be non-collinear, or repeat over a longer distance than any of the few arrangements that are calculated.", "Measured: ordered moment 0.77 μB (NaCl type, for Pu, neutron diffraction).", "Measured: ordered moment 0.75 μB (for Pu).", "Measured: saturation moment per atom 0.385 μB (NaCl type, extrapolated to 0 K).", "Measured: saturation moment per atom 0.25 μB (NaCl type, approximate).", "Measured: saturation moment per atom 0.21 μB (NaCl type, magnetization)."], "ground_state": {"method": "r²SCAN", "program": "dft", "energy_above_hull_meV_per_atom": 0}, "notes_on_the_results": {"notes": ["By their coarse meshes of k-points, the list's energies can be several meV off.", "The magnetic order is undecided, since the lowest states are too close to rank with confidence. One of them has opposed spins and no net moment, and the values are for another.", "This is the lowest state found from five collinear starts. The list's distances and energies, per Pu, are from rougher runs with fewer k-points, on the structure relaxed from parallel spins. With the two compared states relaxed and with the full k-points, the best other state lies 2.7 meV per Pu higher. The list leaves out further states, from +56 up.", "It isn't a half-metal: the minority spin has a gap of 0.66 eV, but the Fermi level lies 0.08 eV above it. DFT can miss strong correlation in the 5f bands of plutonium, so the real states at the Fermi level may be quite different."]}}